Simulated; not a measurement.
{"formula": "Sr2Cu2Au", "space_group": "C2/m", "property": "Bader charges", "method": {"name": "r²SCAN, with Bader's analysis of the density", "program": "our DFT code", "known_error": "In our tests on over 100 crystals, our DFT code's and VASP's mean charges of an element differed by 0.01 e in the median, and by about 0.3 e at most, in perchlorates, where our DFT code's match a calculation with all the electrons."}, "notes": ["Sites are numbered by element in the order of the structure's list, and are given only where an element's atoms differ by 0.05 e or more.", "A Bader charge is not an oxidation state: in a salt it's usually smaller, and in an alloy it also counts how the atoms share the space.", "Our own script averages the atoms' charges, and gives any maximum of the density on a bond between two like atoms of a non-metal or metalloid to those atoms.", "Electrons between the atoms, as in an electride, count as an atom's unless the density has a maximum there.", "The values leave out spin–orbit coupling."], "values": {"mean_charges_e": {"Sr": 1.33, "Cu": -0.72, "Au": -1.23}, "charges_of_unlike_sites_e": {"Sr1": 1.28, "Sr2": 1.38, "Cu1": -0.45, "Cu2": -0.98}, "mean_basin_volumes_Å3": {"Sr": 21.3, "Cu": 26.6, "Au": 32.3}}, "structure": {"cell": {"a": 11.216, "b": 4.453, "c": 11.47, "beta": 116.46}, "sites": [["Sr", "4i", 0.0932, 0, 0.3909], ["Sr", "4i", 0.3027, 0, 0.8602], ["Cu", "4i", 0.0407, 0, 0.9195], ["Cu", "4i", 0.3978, 0, 0.3958], ["Au", "4i", 0.425, 0, 0.1802]], "relaxed_in": "r²SCAN", "starting_structure": "a calculated one from the Alexandria database"}, "ground_state": {"method": "r²SCAN", "program": "our DFT code", "energy_above_hull_meV_per_atom": 65, "magnetic_order": "none"}, "run_times": {"this_property": ["Our DFT code, r²SCAN single point with Bader charges (10 atoms, 450 k-points): 31 s on 16 vCPUs (AMD EPYC)."]}}